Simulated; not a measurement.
{"formula": "TiPt2Zn3", "space_group": "C2/m", "property": "electric field gradients and quadrupole couplings", "method": {"name": "r²SCAN", "program": "dft", "known_error": "These runs use's own PAW data, which differ from the ground state's."}, "notes": ["The gradients are for atoms at rest. Vzz is the tensor's principal value of largest size. A coupling is the size of eQVzz/h, for the isotope's tabulated quadrupole moment Q (Stone, IAEA, INDC(NDS)-0833, 2021). A site's number counts its element's sites in the structure's order.", "Spin–orbit coupling is left out, which can move the gradients at and beside Pt. In our tests it moved some heavy elements' by next to nothing, and Bi's in Bi₂Se₃ by over half."], "caution": "Some of these results are doubtful; see the notes after them.", "structure": {"cell": {"a": 14.107, "b": 3.737, "c": 7.937, "beta": 123.81}, "sites": [["Ti", "4i", 0.0945, 0, 0.2174], ["Pt", "4i", 0.2406, 0, 0.6256], ["Pt", "4i", 0.4222, 0, 0.0553], ["Zn", "4i", 0.0798, 0, 0.7051], ["Zn", "4i", 0.2512, 0, 0.1206], ["Zn", "4i", 0.4162, 0, 0.5417]], "relaxed_in": "r²SCAN", "starting_structure": "a calculated one from the Alexandria database"}, "values": {"sites": {"Ti": {"Vzz_1e21_V_per_m2": 1.59, "asymmetry": 0.12, "isotope": "49Ti", "quadrupole_coupling_size_MHz": 9.51, "highest_NQR_line_MHz": 2.04}, "Pt1": {"Vzz_1e21_V_per_m2": -5.04, "asymmetry": 0.91, "Vzz_axis": "at 51° to its shortest bond (to Zn)"}, "Pt2": {"Vzz_1e21_V_per_m2": 6.34, "asymmetry": 0.32, "Vzz_axis": "along b"}, "Zn1": {"Vzz_1e21_V_per_m2": -4.68, "asymmetry": 0.54, "isotope": "67Zn", "quadrupole_coupling_size_MHz": 13.8, "highest_NQR_line_MHz": 3.94}, "Zn2": {"Vzz_1e21_V_per_m2": 2.47, "asymmetry": 0.91, "isotope": "67Zn", "quadrupole_coupling_size_MHz": 7.27, "highest_NQR_line_MHz": 1.95}, "Zn3": {"Vzz_1e21_V_per_m2": 3.91, "asymmetry": 0.1, "isotope": "67Zn", "quadrupole_coupling_size_MHz": 11.5, "highest_NQR_line_MHz": 3.46}}}, "ground_state": {"method": "r²SCAN", "program": "dft", "energy_above_hull_meV_per_atom": 36, "magnetic_order": "none"}, "notes_on_the_results": {"notes": ["By Löwdin's projections in the DFT code, Pt1's d orbitals hold 9.14 electrons, and dxy + dx²−y² − (dxz + dyz)/2 − dz² is +0.06, with z along the axis of Vzz; Pt2's d orbitals hold 9.11 electrons, and dxy + dx²−y² − (dxz + dyz)/2 − dz² is −0.01, with z along the axis of Vzz. These counts move charge from anions to cations, so they compare only between sites with like neighbours, and to about 0.03 electron. A positive imbalance makes Vzz more positive, but uneven p orbitals, which aren't counted, often outweigh it.", "The gradient at Pt1 and Pt2 is what is left of large parts that cancel.", "At Ti, Zn1, Zn2 and Zn3, a coarser mesh of k-points may change the gradient by up to a quarter, or by 0.04 × 10²¹ V/m² where it is small.", "We haven't compared a gradient at Pt1 and Pt2 with measurement, so the known error doesn't cover it.", "Where the asymmetry is near 1, Vzz's sign and axis say little."]}, "run_times": {"this_property": ["r²SCAN single point with electric field gradients (12 atoms, 1,080 k-points): 3.1 min on 4 vCPUs (Intel Xeon).", "r²SCAN single point with electric field gradients on a coarser k-mesh as a check (12 atoms, 540 k-points): 55 s on 4 vCPUs (Intel Xeon).", "r²SCAN single point (12 atoms, 540 k-points): 23 s on 16 vCPUs (AMD EPYC).", "Together these used 22 vCPU-minutes."]}}